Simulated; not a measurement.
{"formula": "Ag3GaS3", "space_group": "P2_1/c", "property": "spin–orbit splittings at the band edges", "method": {"name": "r²SCAN with spin–orbit coupling", "program": "dft", "known_error": "In our tests on 11 semiconductors with no atom heavier than tellurium, r²SCAN's split-off energies were typically 5% under the measured ones (in Carrier and Wei, arXiv:cond-mat/0403409), while its gaps are usually too narrow, and its spin splittings have had only one test against measurement (Sakano et al., arXiv:1205.3005)."}, "notes": ["The bands, and so the gap, were made self-consistent with spin–orbit coupling, with no atom moved.", "The crystal has an inversion, which with time reversal keeps every level twofold, so no band's spins are split.", "Coordinates of k are in the reciprocal axes of the conventional cell.", "The remaining notes are on the crystal's structure and ground state.", "r²SCAN puts Cu's and Ag's filled d levels too high, so such a compound's gap is typically 0.6 to 1.1 eV too narrow, and can close."], "structure": {"cell": {"a": 6.451, "b": 6.618, "c": 13.505, "beta": 92.27}, "sites": [["Ag", "4e", 0.0391, 0.1109, 0.1936], ["Ag", "4e", 0.3164, 0.06, 0.917], ["Ag", "4e", 0.3461, 0.6831, 0.7988], ["Ga", "4e", 0.1509, 0.5973, 0.0789], ["S", "4e", 0.2099, 0.0579, 0.4296], ["S", "4e", 0.267, 0.0665, 0.72], ["S", "4e", 0.27, 0.5864, 0.5859]], "relaxed_in": "r²SCAN", "starting_structure": "a calculated one from the Alexandria database"}, "values": {"r²SCAN_gap_without_the_coupling_eV": 0.69, "r²SCAN_gap_with_the_coupling_eV": 0.69, "valence_top_at": "zone-boundary point k = (0.5, 0, 0)", "conduction_bottom_at": "Γ", "valence_spin_splitting_meV": 0, "valence_spin_splitting_coefficient_α_eV_Å": 0, "conduction_spin_splitting_meV": 0, "conduction_spin_splitting_coefficient_α_eV_Å": 0}, "ground_state": {"method": "r²SCAN", "program": "dft", "energy_above_hull_meV_per_atom": 39, "magnetic_order": "none"}, "notes_on_the_results": {"notes": ["Without the coupling, neither edge is a threefold level that lies clear of the other bands, so no split-off energy is given."]}, "run_times": {"this_property": ["r²SCAN+SOC single point with band energies (28 atoms, 24 k-points, with a search for the band edges over many further k-points): 49 s on 16 vCPUs (AMD EPYC)."]}}